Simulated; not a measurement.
{"title": "HBr splitting its H–Br bond, from starts over Al and NH, on AlN(10-10), with one F on each top Al and one H on each top N", "sort": "an etchant's dissociation", "process": "chemical etching, by neutral molecules or atoms in a vacuum, with no ions, light or solvent", "equation": "*NH + HBr(g) → Br (on 1 Al) + *NH–H", "notation": "A star marks an atom that is bound to the rest of the solid, a dot a dangling bond, and (g) one molecule or atom in the gas.", "surface": "AlN(10-10), with one F on each top Al and one H on each top N.", "molecules": ["HBr, hydrogen bromide"], "series": [{"series": "A molecule parts over two of the surface's atoms (the proton's relay: none; the surface: AlN(10-10), with one F on each top Al and one H on each top N; the atoms to which its halves are drawn: Al and NH)", "what_changes": "the etchant", "here": "HBr"}, {"series": "A molecule parts over two of the surface's atoms (the etchant: HBr; the proton's relay: none; the atoms to which its halves are drawn: a cation and NH)", "what_changes": "the surface and its site", "here": "AlN(10-10), with one F on each top Al and one H on each top N; Al and NH"}], "method": {"slab": "The slab was cut from the bulk crystal, with 4 bilayers and the same ending on its back. That and the lowest 2 bilayers are held. The best arrangements from annealing with the learned potential PET-MAD-S were at most 0.01 eV lower in DFT. For this record DFT relaxed all but the 60 held atoms of the slab's 120 (Al₄₈N₄₈H₁₂F₁₂), in a periodic cell of 10.56 by 9.95 Å at 118° (0.93 nm²) that is 27.5 Å high. The cell's sides and the held atoms' places were set beforehand, with our DFT code, another plane-wave PAW code.", "dft": "Plane-wave PAW DFT in VASP 6.6.1, with a cutoff of 500 eV, the Γ point alone, Gaussian smearing of 0.01 eV and a dipole correction. Each gas is one molecule in a box, at the same cutoff. The PAW datasets are VASP's Al, Br_GW, F_GW_new, H_GW and N_GW_new, whose projectors are applied in real space on slabs. Structures were converged on r²SCAN+rVV10's own forces, to 0.03 eV/Å unless a doubt says otherwise, by our optimiser, in which a learned potential only chooses the next point. A few later relaxations took BFGS steps instead. Each energy is then a single point from a fresh start, with its total moment held at a whole number. Where a closed shell on a slab had orbitals that polarise easily, or a narrow gap, a start with opposed moments was tried too, and a triplet if that won, if the gap was narrow or, in r²SCAN+rVV10, if one atom had filled and empty levels close together. A molecule with a small gap was tried at other total moments. Other methods began from r²SCAN+rVV10's moments, and on a slab kept an open shell's total. The lowest state is given, and that search can miss a lower one. The values in HSE06-D3(BJ), rev-vdW-DF2 and RPBE are such single points on r²SCAN+rVV10's structures, and not those methods' own minima or saddles. RPBE has no dispersion term, so can put a state that dispersion binds, as it does a large adsorbed molecule, far too high. Short launches in RPBE start each run, seed its spins, and print the charges of r²SCAN+rVV10's orbitals, which they then hold still. Their energies and forces, of which VASP can warn, aren't used. HSE06's exact exchange is on VASP's coarser grid (PRECFOCK = Fast), which by an estimate puts about 1% of such cases off by 0.02 to 0.05 eV, or over 10% of a small value.", "search": "Paths were searched with the potential PET-MAD (PET-MAD-S 1.6, learned from r²SCAN without spin), with D3(BJ) added. From 6 choices of reacting atoms it relaxed 117 poses with the bonds half made, tried to climb from 11 of them to saddles, and drove the bonds from 10 other starts, and found 19 paths, repeats included. The choices were of these sorts: over two bonded atoms; over two atoms that aren't bonded. 5 of the lowest paths were then tried in DFT. The record gives one that runs downhill from the gas if there is one, and otherwise the lowest, preferring those without side reactions. Each saddle has a negative curvature in DFT, and was followed down on both sides. A lower path, or another reaction altogether, may exist. Any barrier between the gas and the path's start wasn't searched for in DFT. Beside those counts, a second search from 28 new starts, with another learned potential, offered DFT two further paths.", "zero_point_terms": "They are harmonic, from the vibrations of 13 atoms at and around the reacting bonds, with all the others held. DFT's are from central differences of 0.03 Å, which soften the turning of an X–H, so that a free H₂'s or HF's reads up to about 200i cm⁻¹. "}, "known_errors": ["This sort of step hasn't been checked against measurements. Where 17 saddles from the same search were set against experiments, mostly for small molecules on silicon and metals, r²SCAN+rVV10's energy from the gas was off by 0.38 eV on average (70% of their mean size), and too low in 16. These checks, and any counts of repeated searches, are from calculations in our DFT code, another code. The quickest 26 of 28 steps that were searched afresh in both codes had the same sort of outcome, though in one a search found only a part of the path. Their r²SCAN+rVV10 barriers and other energies differed by a mean 0.018 eV (under 2%), and by at most 0.05 eV but for two reaction energies (0.13 and 0.28 eV), whose searches probably found different products. The other 2 weren't compared.", "In a random 44 steps with a whole barrier, a harder search from another seed moved that by a mean 0.04 eV (3%), and lowered no highest saddle by over 0.05 eV, but in two it found only a barrier 0.3 or 0.5 eV (5 or 48%) higher. Of eight with a partial or stray path, it lowered one by 1.05 eV (75% of those barriers' mean). Of 11 with no barrier, it gave a saddle in one. ", "Energies are electronic ones, extrapolated to no smearing, with no zero-point, thermal or entropy terms and no spin–orbit coupling. They hold for this slab and coverage, and the slab's size wasn't varied for this case."], "reacting_bonds": {"mechanism_searched": "The molecule's Br is drawn towards Al, but may end elsewhere. Its H goes to NH.", "site_and_mechanism": "over two atoms that aren't bonded", "bonds_to_form": ["N96–H122"], "bonds_to_break": ["Br121–H122"], "pairs_that_the_search_drew_together": ["Al85–Br121"]}, "outcome": "One saddle was found on the path. The lowest product found is another form of Br (on 1 Al) + *NH–H.", "values": [{"quantity": "barrier", "definition": "The energy of the saddle less that of the path's start.", "eV": {"r²SCAN+rVV10": 2.26, "HSE06-D3(BJ)": 2.27, "rev-vdW-DF2": 2.23, "RPBE": 2.53}, "agreement": "The slab's 3 methods with dispersion span 0.04 eV, or 2% of r²SCAN+rVV10's value.", "zero_point_term_to_add_eV": {"r²SCAN+rVV10": 0.0}}, {"quantity": "saddle's energy from the gas", "definition": "The energy of the saddle less that of the reactants apart. It's negative where the saddle lies below the gas's level.", "eV": {"r²SCAN+rVV10": 1.83, "HSE06-D3(BJ)": 1.81, "rev-vdW-DF2": 1.85, "RPBE": 2.56}, "agreement": "The slab's 3 methods with dispersion agree on the sign, and span 0.04 eV, or 2% of r²SCAN+rVV10's value. RPBE, without dispersion, has the same sign as r²SCAN+rVV10.", "zero_point_term_to_add_eV": {"r²SCAN+rVV10": 0.03}}, {"quantity": "reverse barrier", "definition": "The energy of the saddle less that of the path's end.", "eV": {"r²SCAN+rVV10": 0.19, "HSE06-D3(BJ)": 0.25, "rev-vdW-DF2": 0.15, "RPBE": 0.16}, "agreement": "The slab's 3 methods with dispersion span 0.10 eV, or 53% of r²SCAN+rVV10's value.", "zero_point_term_to_add_eV": {"r²SCAN+rVV10": -0.11}}, {"quantity": "largest rise", "definition": "Each method's own largest rise from one state to a later one, between the reactants and the products, among the states that it calculated. In r²SCAN+rVV10 it's from the path's start to the saddle.", "eV": {"r²SCAN+rVV10": 2.26, "HSE06-D3(BJ)": 2.27, "rev-vdW-DF2": 2.23, "RPBE": 2.56}, "agreement": "The slab's 3 methods with dispersion span 0.04 eV, or 2% of r²SCAN+rVV10's value.", "zero_point_term_to_add_eV": {"r²SCAN+rVV10": 0.0}}, {"quantity": "adsorption energy", "definition": "The energy of the path's start less that of the reactants apart. It's negative where the gas binds, before it reacts. Only places near the reacting sites were searched.", "eV": {"r²SCAN+rVV10": -0.43, "HSE06-D3(BJ)": -0.46, "rev-vdW-DF2": -0.38, "RPBE": 0.03}, "agreement": "The slab's 3 methods with dispersion agree on the sign, and span 0.08 eV, or 19% of r²SCAN+rVV10's value.", "zero_point_term_to_add_eV": {"r²SCAN+rVV10": 0.03}}, {"quantity": "reaction energy", "definition": "The energy of the path's end less that of the reactants apart. It's negative where the step releases energy. The product is the minimum in which this path ends, and may not be the lowest.", "eV": {"r²SCAN+rVV10": 1.64, "HSE06-D3(BJ)": 1.57, "rev-vdW-DF2": 1.7, "RPBE": 2.4}, "agreement": "The slab's 3 methods with dispersion agree on the sign, and span 0.13 eV, or 8% of r²SCAN+rVV10's value. RPBE, without dispersion, has the same sign as r²SCAN+rVV10.", "zero_point_term_to_add_eV": {"r²SCAN+rVV10": 0.14}}, {"quantity": "reaction energy to the lowest product found", "definition": "The energy of the same bond's splitting, to the lowest product found, which was built from another halogen's product of this step, and relaxed by DFT. No path to that product was calculated. This case's series take this value. In it Al87 is bonded to N93, N81, N83 and Br121; N91 is bonded to H103, H122, Al85 and Al74; Br121 is bonded to Al87; H122 is bonded to N91. The lowest product also has Al74–F99 and Al76–F99 formed, and Al76–N91 and Al87–F99 parted, which its energy includes.", "eV": {"r²SCAN+rVV10": 0.85, "HSE06-D3(BJ)": 0.86, "rev-vdW-DF2": 0.99, "RPBE": 1.76}, "agreement": "The slab's 3 methods with dispersion agree on the sign, and span 0.14 eV, or 16% of r²SCAN+rVV10's value. RPBE, without dispersion, has the same sign as r²SCAN+rVV10."}], "rate_constants": {"about": "log₁₀ of rates in s⁻¹ over one saddle at one site, by harmonic transition-state theory. Each takes its method's energies, and r²SCAN+rVV10's quantum vibrations of the atoms that the zero-point terms cover, with those under 50 cm⁻¹ raised to that. The spread is that of the methods with dispersion. It isn't the whole error, since tunnelling, other paths, anharmonic motion and the other atoms' entropy are left out. None is given where a barrier is too low for the theory, or from a molecule that the method binds by under 3kT. They haven't been checked against measurements, and aren't rates of growth or etching.", "tables": [{"of": "From the gas over the saddle. It's for a free site and an ideal gas at 1 Torr, and holds while adsorbed molecules mostly desorb again. None is given where they would mostly fill the site.", "rates": [{"celsius": 25, "log10_per_second": {"r²SCAN+rVV10": -29.4, "HSE06-D3(BJ)": -29.1, "rev-vdW-DF2": -29.7, "RPBE": -41.7}, "spread_in_decades": 0.6}, {"celsius": 250, "log10_per_second": {"r²SCAN+rVV10": -15.9, "HSE06-D3(BJ)": -15.7, "rev-vdW-DF2": -16.0, "RPBE": -22.9}, "spread_in_decades": 0.3}, {"celsius": 600, "log10_per_second": {"r²SCAN+rVV10": -8.6, "HSE06-D3(BJ)": -8.5, "rev-vdW-DF2": -8.7, "RPBE": -12.8}, "spread_in_decades": 0.2}]}, {"of": "From the path's start over the saddle. The molecule can desorb instead, so this doesn't rank gases by how readily they react.", "rates": [{"celsius": 25, "log10_per_second": {"r²SCAN+rVV10": -26.6, "HSE06-D3(BJ)": -26.9, "rev-vdW-DF2": -26.1, "RPBE": null}, "spread_in_decades": 0.8}, {"celsius": 250, "log10_per_second": {"r²SCAN+rVV10": -10.4, "HSE06-D3(BJ)": -10.5, "rev-vdW-DF2": -10.1, "RPBE": null}, "spread_in_decades": 0.4}, {"celsius": 600, "log10_per_second": {"r²SCAN+rVV10": -1.8, "HSE06-D3(BJ)": -1.8, "rev-vdW-DF2": -1.6, "RPBE": null}, "spread_in_decades": 0.2}]}, {"of": "Backwards from the path's end over the saddle.", "rates": [{"celsius": 25, "log10_per_second": {"r²SCAN+rVV10": 11.1, "HSE06-D3(BJ)": 10.1, "rev-vdW-DF2": 11.7, "RPBE": 11.6}, "spread_in_decades": 1.6}, {"celsius": 250, "log10_per_second": {"r²SCAN+rVV10": 11.8, "HSE06-D3(BJ)": 11.2, "rev-vdW-DF2": 12.1, "RPBE": 12.0}, "spread_in_decades": 0.9}, {"celsius": 600, "log10_per_second": {"r²SCAN+rVV10": 12.1, "HSE06-D3(BJ)": 11.8, "rev-vdW-DF2": null, "RPBE": 12.3}}]}]}, "states": {"about": "All of these are r²SCAN+rVV10's, unless a key names another method. An atom's number is its place in the cell, and a bonded neighbour is any atom within about 1.3 times the sum of the covalent radii, which at a saddle can be a mere contact. Energies count from the surface before the step, with any arriving gas far away. An imaginary wavenumber is from DFT's curvature along a direction that the optimiser's model gave, so its size is roughly a lower limit. Stiff vibrations are the harmonic ones above 1300 cm⁻¹, of the atoms around the reacting bonds alone. A slab's gap and edges are those of the whole thin slab at its k-points, surface states and underside included, so they aren't the material's own. Where a molecule has no bound empty level, its LUMO is a state of its box. The dipole is the whole cell's, and is positive where its positive end is on top. Bader's charges are from VASP's smooth valence density, in basins that critic2 found, and in tests lay up to 0.23 e from those of our DFT code (about 6% of Si's, and 10% of H's). ", "in_order": [{"state": "the surface before the step", "is": "a minimum", "stiff_vibrations_per_cm": [3358, 3361], "bonded_neighbours_Å": {"Al85": "F97 1.66, N79 1.89, N81 1.89, N91 1.89", "N96": "H108 1.03, Al77 1.88, Al74 1.88, Al90 1.89"}, "bader_charges_e": {"Al85": 2.44, "N96": -2.08}, "gap_eV": {"r²SCAN+rVV10": 5.27, "HSE06-D3(BJ)": 6.05}, "band_edges_from_the_vacuum_eV": {"r²SCAN+rVV10": {"highest_filled": -8.55, "lowest_empty": -3.28}, "HSE06-D3(BJ)": {"highest_filled": -9.18, "lowest_empty": -3.14}}, "dipole_e_Å": 0.0}, {"state": "the arriving gas", "is": "a molecule of HBr", "lengths_Å": {"Br121–H122": 1.42}, "stiff_vibrations_per_cm": [2650], "bonded_neighbours_Å": {"Br121": "H122 1.42", "H122": "Br121 1.42"}, "bader_charges_e": {"Br121": -0.13, "H122": 0.13}, "homo_lumo_gap_eV": {"r²SCAN+rVV10": 6.77, "HSE06-D3(BJ)": 7.31}}, {"state": "the path's start", "is": "a minimum", "energy_eV": -0.43, "lengths_Å": {"N96–H122": 3.7, "Br121–H122": 1.43, "Al85–Br121": 4.06}, "stiff_vibrations_per_cm": [2595, 3308, 3318], "bonded_neighbours_Å": {"Al85": "F97 1.67, N81 1.89, N79 1.89, N91 1.89", "N96": "H108 1.03, Al77 1.88, Al74 1.88, Al90 1.89", "Br121": "H122 1.43", "H122": "Br121 1.43"}, "bader_charges_e": {"Al85": 2.44, "N96": -2.09, "Br121": -0.14, "H122": 0.18, "sum over the atoms from the gas": 0.04}, "gap_eV": {"r²SCAN+rVV10": 5.06, "HSE06-D3(BJ)": 5.79}, "dipole_e_Å": 0.07}, {"state": "the saddle", "is": "a saddle", "energy_eV": 1.83, "lengths_Å": {"N96–H122": 1.14, "Br121–H122": 1.83, "Al85–Br121": 3.13}, "angles_deg": {"Br121–H122–N96": 179}, "stiff_vibrations_per_cm": [1426, 1900, 2932, 3335], "bonded_neighbours_Å": {"Al85": "F97 1.68, N91 1.90, N79 1.91, N81 1.92", "N96": "H108 1.06, H122 1.14, Al77 1.92, Al74 1.92, Al90 2.32", "Br121": "H122 1.83, Al90 2.61", "H122": "N96 1.14, Br121 1.83"}, "bader_charges_e": {"Al85": 2.44, "N96": -1.93, "Br121": -0.61, "H122": 0.41, "sum over the atoms from the gas": -0.21}, "gap_eV": {"r²SCAN+rVV10": 4.65, "HSE06-D3(BJ)": 5.38}, "dipole_e_Å": -0.1, "other_bonds_since_the_reactants": "Al90–Br121 formed, and Al90–N96 parted"}, {"state": "the path's end", "is": "a minimum", "energy_eV": 1.64, "lengths_Å": {"N96–H122": 1.03, "Br121–H122": 2.07, "Al85–Br121": 3.26}, "stiff_vibrations_per_cm": [1640, 3074, 3143, 3343], "bonded_neighbours_Å": {"Al85": "F97 1.67, N91 1.90, N79 1.90, N81 1.91", "N96": "H122 1.03, H108 1.04, Al77 1.87, Al74 1.89", "Br121": "Al90 2.38", "H122": "N96 1.03"}, "bader_charges_e": {"Al85": 2.44, "N96": -1.83, "Br121": -0.69, "H122": 0.43, "sum over the atoms from the gas": -0.26}, "gap_eV": {"r²SCAN+rVV10": 4.74, "HSE06-D3(BJ)": 5.48}, "dipole_e_Å": -0.1, "other_bonds_since_the_reactants": "Al90–Br121 formed, and Al90–N96 parted"}]}, "structures": {"about": "Positions in Å of the reacting groups and the atoms that hold them, with the vacuum along +z. The minima and saddles are r²SCAN+rVV10's. The slab is periodic in its plane, so two bonded atoms may be printed a cell apart.", "the path's start": "Al74 -4.69 8.79 15.63; Al77 -7.43 7.33 15.63; N79 -3.24 6.06 15.60; N81 -0.50 7.52 15.61; Al85 -2.13 7.29 16.51; Al90 -4.87 5.83 16.51; N91 -3.02 8.96 16.47; N96 -5.76 7.49 16.47; F97 -1.86 6.74 18.07; H108 -5.89 7.81 17.45; Br121 -4.43 8.26 19.72; H122 -3.83 6.97 19.58", "the saddle": "Al74 -4.66 8.82 15.61; Al77 -7.46 7.29 15.59; N79 -3.27 6.04 15.72; N81 -0.51 7.53 15.59; Al85 -2.12 7.28 16.61; Al90 -4.79 5.61 16.81; N91 -3.01 8.96 16.48; N96 -5.85 7.65 16.57; F97 -1.40 6.72 18.01; H108 -6.36 8.25 17.27; Br121 -4.19 7.00 18.94; H122 -5.22 7.41 17.48", "the path's end": "Al74 -4.67 8.84 15.61; Al77 -7.49 7.35 15.59; N79 -3.25 5.99 15.73; N81 -0.51 7.53 15.60; Al85 -2.13 7.27 16.59; Al90 -4.63 5.26 16.92; N91 -3.02 8.94 16.49; N96 -5.97 7.84 16.56; F97 -1.49 6.76 18.05; H108 -6.30 8.44 17.34; Br121 -4.38 6.62 18.86; H122 -5.50 7.18 17.20"}, "run_times": ["search for the step's paths with the learned potential PET-MAD and D3(BJ) (122 atoms): 2,797 s on 16 vCPUs (AMD EPYC).", "starts for a second search with the learned potential PET-MAD and D3(BJ) (122 atoms): 269 s on 8 vCPUs (AMD EPYC).", "searches for saddles and their ends with a learned potential, and not DFT (122 atoms): 102 s on one shared H100.", "single points on a second search's paths with the learned potential PET-MAD and D3(BJ) (122 atoms): 65 s on 4 vCPUs (AMD EPYC).", "r²SCAN+rVV10 relaxation in VASP, with the learned potential PET-MAD choosing the steps, 5 runs (120 to 122 atoms): 208 to 658 s each on 32 vCPUs (AMD EPYC, Intel Xeon).", "r²SCAN+rVV10 single point in VASP, after a rough start in RPBE, 9 runs (120 to 122 atoms): 184 to 323 s each on 32 vCPUs (AMD EPYC, Intel Xeon).", "r²SCAN+rVV10 relaxation of a molecule in VASP, with the learned potential PET-MAD choosing the steps (2 atoms): 61 s on 8 vCPUs (AMD EPYC).", "r²SCAN+rVV10 single point of a molecule in VASP, after a rough start in RPBE (2 atoms): 95 s on 8 vCPUs (AMD EPYC).", "r²SCAN+rVV10 search for saddles and their ends in VASP, with the learned potential PET-MAD choosing the steps (122 atoms): 3,754 s on 32 vCPUs (AMD EPYC).", "r²SCAN+rVV10 relaxation in VASP, by BFGS steps (122 atoms): 587 s on 32 vCPUs (AMD EPYC).", "rev-vdW-DF2 single point in VASP, after a rough start in RPBE, 5 runs (120 to 122 atoms): 136 to 179 s each on 16 vCPUs (AMD EPYC, Intel Xeon).", "RPBE single point in VASP, after a rough start in RPBE, 5 runs (120 to 122 atoms): 68 to 176 s each on 16 vCPUs (AMD EPYC).", "HSE06-D3(BJ) single point in VASP, after a rough start in RPBE, 5 runs (120 to 122 atoms): 225 to 399 s each on 32 vCPUs (AMD EPYC, Intel Xeon).", "rev-vdW-DF2 single point of a molecule in VASP, after a rough start in RPBE (2 atoms): 32 s on 8 vCPUs (AMD EPYC).", "RPBE single point of a molecule in VASP, after a rough start in RPBE (2 atoms): 15 s on 8 vCPUs (AMD EPYC).", "HSE06-D3(BJ) single point of a molecule in VASP, after a rough start in RPBE (2 atoms): 23 s on 8 vCPUs (AMD EPYC).", "r²SCAN+rVV10 force constants by finite differences in VASP, 4 runs (120 to 122 atoms): 2,641 to 15,690 s each on 32 vCPUs (AMD EPYC, Intel Xeon).", "r²SCAN+rVV10 force constants by finite differences in VASP (2 atoms): 238 s on 8 vCPUs (AMD EPYC)."]}